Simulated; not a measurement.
{"formula": "Sr2AgCuF8", "space_group": "P-1", "property": "refractive index and optical absorption", "method": {"name": "r²SCAN by independent particles, moved to HSE06's gap, without excitons, local fields, phonons or spin–orbit coupling", "program": "dft", "known_error": "We have no test on magnets, and in our tests on 54 other crystals with direct gaps over 1.2 eV, it missed the refractive index measured below the gap by 3% on average."}, "notes": ["The onsets share the error of HSE06's gap. In our tests on 44 magnetic insulators of 3d metals, HSE06 missed the measured gap, mostly an edge of absorption, by 0.7 eV on average, and was usually too wide.", "Coordinates of k are in the reciprocal axes of the conventional cell.", "The remaining notes are on the crystal's structure and ground state.", "r²SCAN can choose the wrong magnetic order, or give one to a crystal that really has none."], "caution": "Some of these results are doubtful; see the notes after them.", "values": {"refractive_index_at_long_wavelengths": 1.53, "electronic_permittivity": 2.36, "refractive_index_at_589_nm": 1.55, "refractive_index_at_589_nm_by_polarisation": {"at 46° from b": 1.47, "at 45° from a": 1.58, "at 44° from b": 1.61}, "birefringence_at_long_wavelengths": 0.121, "birefringence_at_589_nm": 0.137, "abbe_number": 38, "onset_of_direct_absorption_at_1_per_μm_eV": 3.63, "onset_above_band_gap_eV": 0.55, "onset_of_direct_absorption_at_10_per_μm_eV": 5.55, "direct_absorption_at_589_nm_per_μm": 0, "efficiency_of_an_ideal_solar_cell_0.5_μm_thick_by_direct_absorption_percent": 0.2}, "structure": {"cell": {"a": 4.128, "b": 5.453, "c": 8.238, "alpha": 81.37, "beta": 88.15, "gamma": 81.19}, "sites": [["Ag", "1a", 0, 0, 0], ["Sr", "2i", 0.4961, 0.489, 0.2549], ["Cu", "1b", 0, 0, 0.5], ["F", "2i", 0.058, 0.2584, 0.7889], ["F", "2i", 0.0587, 0.2165, 0.3031], ["F", "2i", 0.3839, 0.7694, 0.469], ["F", "2i", 0.4347, 0.7571, 0.9736]], "relaxed_in": "r²SCAN", "starting_structure": "a calculated one from the Alexandria database"}, "ground_state": {"method": "r²SCAN", "program": "dft", "energy_above_hull_meV_per_atom": 32, "magnetic_order": "ferrimagnetic", "kind_of_order_is_decided_in_this_method": false}, "notes_on_the_results": {"notes": ["Every transition is moved up by 2.11 eV, which makes the least direct gap 3.63 eV, as in HSE06. The band gap in HSE06 is 3.08 eV, and without a phonon or the flip of a spin nothing is absorbed between the two.", "The transition across r²SCAN's least direct gap, at a point near k = (0.3, 0.38, 0), is weak: its Kane energy 2|p|²/m is 0.01 eV, as a mean over polarisations. No transition at that point up to 3.0 eV higher has a mean Kane energy of 1 eV.", "Some polarisation reaches 1 per μm at 3.63 eV, but from 3.73 to 4.12 eV none does, and only at 4.39 eV do they all. The first polarisation lies at 39° from c and the last at 35° from c, 53° apart. In between, the strongest absorption falls back to 0.00 per μm, at 3.85 eV.", "Up to 11 eV, the mean ε₂, smoothed, has peaks of 0.26 at 4.6 eV, 1.1 at 6.0 eV, 1.7 at 6.8 eV and 0.82 at 8.1 eV.", "Sunlight (AM1.5G) offers 1.5 mA/cm² above the band gap of 3.08 eV, of which a film 500 nm thick on a mirror, with no reflection at its front, absorbs 0.1 by direct transitions. With only the radiative loss of a perfect absorber with that gap, a film's efficiency would be 0.2%. That is as uncertain as the absorption near the edge.", "The shift exceeds the gap that it corrects, so the strength of the absorption near the edge is uncertain. Where that absorption is strong, the index is uncertain too, even at long wavelengths. In a magnet one shift for all transitions is crude, and those within an ion's own shell, which colour many such crystals, are missing.", "A weaker band lies below the main absorption, and the onset at 1 per μm may be either's.", "The remaining notes are on the crystal's structure and ground state.", "The magnetic order is undecided, since the lowest states are too close to rank with confidence.", "Without a U, the gap in r²SCAN of a compound with moments on an open d shell can be several times too narrow."]}, "run_times": {"this_property": ["HSE06 single point with band energies (12 atoms, 40 k-points, bands at 6 k-points, spin-polarised): 38 s on 16 vCPUs (AMD EPYC).", "r²SCAN single point with independent-particle optics, 2 runs (12 atoms, 224 k-points, spin-polarised): 56 s (1 k-point for the optics, 28 empty bands) and 4.5 min (49 empty bands) on 16 vCPUs (AMD EPYC).", "Together these used 97 vCPU-minutes."]}}